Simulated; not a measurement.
{"formula": "Eu2Be2GeO7", "space_group": "P-42_1m", "property": "effective masses", "method": {"name": "r²SCAN without spin–orbit coupling or phonons, as the bare bands' conductivity masses, averaged over each edge's carriers at 300 K", "program": "The DFT code and BoltzTraP2 26.3.1"}, "notes": ["A carrier's mass is the harmonic mean over directions.", "The distance to the next band is the least at one k-point, among the states within 0.1 eV of the edge.", "The masses are averaged over magnetic domains.", "Spin–orbit coupling on its heavy atoms can change the masses markedly.", "The moments are held in their order, which a real crystal may have lost at 300 K. Another order, even of nearly the same energy, can halve or double a heavy mass.", "Values are capped at 50 mₑ. A heavier mass is only rough, and the interpolation's noise can make it far too light.", "The remaining notes are on the crystal's structure and ground state.", "r²SCAN puts Eu's filled 4f levels too high, which narrows the gap of a compound of divalent Eu or closes it, and its volume can be 5% too small. It also binds trivalent Eu too weakly, by about 0.6 eV for each Eu atom beyond its usual error, in our test against measurement.", "Beside the open 4f shell of trivalent Ce, Eu or Yb, the gap in r²SCAN usually opens at the 4f levels, and was 4 to 8 times too narrow in our tests on five oxides.", "r²SCAN can choose the wrong magnetic order, or give one to a crystal that really has none."], "caution": "Some of these results are doubtful; see the notes after them.", "values": {"electron_mass_mₑ": 40, "electron_masses_by_direction_mₑ": {"in the ab plane": 33, "along c": "over 50"}, "electron_density_of_states_mass_mₑ": 25, "effective_density_of_conduction_states_at_300_K_per_cm3": 3.1e+21, "conduction_bottom_at": "Z", "distance_to_the_next_conduction_band_of_its_spin_eV": 0.0, "hole_mass_mₑ": 30, "hole_masses_by_direction_mₑ": {"in the ab plane": 26, "along c": 42}, "hole_density_of_states_mass_mₑ": 15, "effective_density_of_valence_states_at_300_K_per_cm3": 1.5e+21, "valence_top_at": "Γ", "distance_to_the_next_valence_band_of_its_spin_eV": 0.0}, "structure": {"cell": {"a": 7.495, "c": 4.851}, "sites": [["Eu", "4e", 0.1599, 0.6599, 0.4999], ["Be", "4e", 0.3651, 0.8651, 0.0446], ["Ge", "2a", 0, 0, 0], ["O", "2c", 0, 0.5, 0.8225], ["O", "4e", 0.3578, 0.8578, 0.7187], ["O", "8f", 0.0785, 0.173, 0.7918]], "relaxed_in": "r²SCAN", "starting_structure": "a guess, made by putting other elements into another crystal's structure, and relaxing or resizing it with learned potentials"}, "ground_state": {"method": "r²SCAN", "program": "dft", "energy_above_hull_meV_per_atom": 0, "magnetic_order": "antiferromagnetic", "kind_of_order_is_decided_in_this_method": false}, "notes_on_the_results": {"notes": ["Electrons, whose edge lies at Z: 32.6 mₑ in the ab plane and 76 along c, with a harmonic mean of 40.2. Their density-of-states mass, with all bands and valleys, is 25.0 mₑ. At the edge's own wavevector, the next band of its spin lies 0.15 eV higher. Among the states within 0.1 eV of the edge, that vertical distance falls to zero.", "HSE06 puts the conduction bottom at R, so the electrons' masses may differ from these.", "HSE06 puts the valence top at R, so the holes' masses may differ from these.", "The gap of these bands, 0.67 eV, is well under HSE06's, 3.35, so their edges may be other states than the real ones, or have other shapes.", "The remaining notes are on the crystal's structure and ground state.", "Its Eu has a moment of about 6 μB, which marks it as trivalent, or nearly so. The real trivalent ion has no moment in its ground state, since its orbital moment, which is left out here, cancels its spin. r²SCAN also puts its one empty majority-spin 4f level at or just above the Fermi level, which closes any real gap or makes it far too narrow.", "The magnetic order is undecided, since the lowest states are too close to rank with confidence.", "The gap depends on the order: in r²SCAN and on the same k-points, another state, with a net moment of 6.0 μB per formula unit, has a gap that is 0.06 eV narrower.", "In its magnetic order, a distortion shifts atoms by up to 0.01 Å, which is averaged out in the structure that is given."], "on_the_method": {"known_error": "We have no test on magnets or on bands as narrow as its electrons' and holes', whose masses depend strongly on the functional, and whose real carriers often hop as small polarons."}}, "run_times": {"this_property": ["r²SCAN single point with band energies, 5 runs (24 atoms, 160 k-points, spin-polarised): from 90 s (bands at 1 k-point) to 4.4 min (bands at 320 k-points) on 16 vCPUs (Intel Xeon), summing to 13 min.", "BoltzTraP2, band interpolation and Boltzmann transport (24 atoms, 22 bands, 216 irreducible k-points): 7 s on 4 vCPUs (AMD EPYC).", "Together these used 3.5 vCPU-hours."]}}